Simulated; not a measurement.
{"series": "Al(N(CH3)2)3* + RuF5* → Al(N(CH3)2)3F* + RuF4*, on the clean faces of conductors", "what_changes": "the face", "about": "These values are gathered from the members' own records, and the series may have further members that aren't given here. A pair of members is compared in the methods that have both. The methods disagree on it if two put it in opposite orders, each by more than any stated margin, and it's otherwise too close to tell if one is within that margin. Signs are counted likewise. A percentage is null where the mean size is within the margin. Agreement between methods doesn't show that they're right.", "quantities": [{"quantity": "the reaction's energy, in eV", "methods_and_checks": ["Plane-wave PAW DFT. rev-vdW-DF2 made the structures and vibrations, from starts that learned potentials proposed, and r²SCAN+rVV10, optB88-vdW and RPBE are single points on those structures. optB88-vdW is close kin to rev-vdW-DF2, so their agreement shows little, and RPBE has no dispersion, so it binds large fragments too weakly. A star marks what is adsorbed. Each fragment is alone in its cell on a clean face, where a film that grows is crowded and rough. Energies are electronic, with no zero-point energy unless they say so. Against 9 binding energies of H, O and small molecules on Ru, Rh and Ir, derived from measurements, the mean absolute error was 0.33 eV (29% of the mean size) in rev-vdW-DF2, 0.49 (43%) in r²SCAN+rVV10, 0.33 (29%) in optB88-vdW and 0.29 (25%) in RPBE. In rev-vdW-DF2, all of them were too strong. RPBE's error is mostly that of NH₃ and two alkanes, which it binds too weakly or not at all. In rev-vdW-DF2, 7 differences between them of over 0.2 eV (0.61 on average) were 25% off, and 100% had the right sign. So rev-vdW-DF2 missed our pass mark (0.2 eV and 25%, with differences under 50% off and 85% right in sign). Trends between faces are barely tested. No measured case had a halogen, a precursor or a large ligand, or was on Mo or a compound. In all 26 whole reactions that were checked against tabulated enthalpies (of metal halides, carbonyls and RuO₄), all four methods put the way from the gaseous precursor to the film too far uphill, by a mean 1.6 to 1.9 eV a molecule (47% to 57% of the mean size). Their spread doesn't show this error, and how it's shared among the steps is unknown."], "members": [{"member": "RuAl(100)", "rev-vdW-DF2": -2.07, "r²SCAN+rVV10": -2.14, "optB88-vdW": -2.11, "RPBE": -1.75}, {"member": "RuAl(110)", "note": "RuF4* has a moment, but r²SCAN+rVV10 would make the whole slab a magnet. So that method ran without spin, and its energy includes rev-vdW-DF2's change with spin, of -0.00 eV.", "rev-vdW-DF2": -1.39, "r²SCAN+rVV10": -1.39, "optB88-vdW": -1.49, "RPBE": -1.14}], "agreement": {"margin": 0.05, "all methods but RPBE": {"on_each_member's_sign": {"agree": 2, "disagree": 0}, "on_each_pair's_order": {"agree": 1, "disagree": 0}}, "all methods": {"on_each_member's_sign": {"agree": 2, "disagree": 0}, "on_each_pair's_order": {"agree": 1, "disagree": 0}}, "r²SCAN+rVV10 against rev-vdW-DF2": {"on_each_member's_sign": {"agree": 2, "disagree": 0}, "on_each_pair's_order": {"agree": 1, "disagree": 0}, "mean_difference": -0.035, "mean_absolute_difference_as_percent_of_the_mean_size": 2.0, "mean_absolute_difference_in_changes_between_members_as_percent_of_their_mean_size": 10.3}, "optB88-vdW against rev-vdW-DF2": {"on_each_member's_sign": {"agree": 2, "disagree": 0}, "on_each_pair's_order": {"agree": 1, "disagree": 0}, "mean_difference": -0.07, "mean_absolute_difference_as_percent_of_the_mean_size": 4.0, "mean_absolute_difference_in_changes_between_members_as_percent_of_their_mean_size": 8.8}, "RPBE against rev-vdW-DF2": {"on_each_member's_sign": {"agree": 2, "disagree": 0}, "on_each_pair's_order": {"agree": 1, "disagree": 0}, "mean_difference": 0.285, "mean_absolute_difference_as_percent_of_the_mean_size": 16.5, "mean_absolute_difference_in_changes_between_members_as_percent_of_their_mean_size": 10.3}}}, {"quantity": "the barrier, as the rise from the reactants to the highest of them, the top and the products, in eV", "methods_and_checks": ["Plane-wave PAW DFT. rev-vdW-DF2 made the structures and vibrations, from starts that learned potentials proposed, and r²SCAN+rVV10, optB88-vdW and RPBE are single points on those structures. optB88-vdW is close kin to rev-vdW-DF2, so their agreement shows little, and RPBE has no dispersion, so it binds large fragments too weakly. A star marks what is adsorbed. Each fragment is alone in its cell on a clean face, where a film that grows is crowded and rough. Energies are electronic, with no zero-point energy unless they say so. Against 15 barriers of small molecules on Ru, Rh, Ir and NiAl, derived from measurements (three are those of functionals that match molecular beams, one of them RPBE), the mean absolute error was 0.41 eV (46% of the mean size) in rev-vdW-DF2, 0.50 (55%) in r²SCAN+rVV10, 0.35 (39%) in optB88-vdW and 0.16 (18%) in RPBE. On average rev-vdW-DF2 put the 7 from the gas 0.56 eV (77%) too low, the 5 splittings on the surface 0.29 eV (31%) too low and the 3 recombinations 0.28 eV (22%) too high. In rev-vdW-DF2, 29 differences between them of over 0.2 eV (0.87 on average) were 58% off, and 86% had the right sign. So rev-vdW-DF2 missed our pass mark (0.2 eV and 25%, with differences under 50% off and 85% right in sign). RPBE met it. Trends between faces are barely tested. No measured case had a halogen, a precursor or a large ligand, or was on Mo or a silicide. In all 26 whole reactions that were checked against tabulated enthalpies (of metal halides, carbonyls and RuO₄), all four methods put the way from the gaseous precursor to the film too far uphill, by a mean 1.6 to 1.9 eV a molecule (47% to 57% of the mean size). Their spread doesn't show this error, and how it's shared among the steps is unknown."], "members": [{"member": "RuAl(100)", "note": "Further bonds part past its top. On a rigid slab the saddle has no imaginary mode, so its lowest one is left out of the rates.", "rev-vdW-DF2": 0.12, "r²SCAN+rVV10": 0.01, "optB88-vdW": 0.07, "RPBE": 0.42}, {"member": "RuAl(110)", "note": "On the lowest proposed path DFT found no saddle, and its start relaxed straight to the products. Further bonds part past its top. RuF4* has a moment, but r²SCAN+rVV10 would make the whole slab a magnet. So that method ran without spin, and its energy includes rev-vdW-DF2's change with spin, of -0.00 eV. The top has a moment, but r²SCAN+rVV10 would make the whole slab a magnet. So that method ran without spin, and its energy includes rev-vdW-DF2's change with spin, of -0.01 eV. ", "rev-vdW-DF2": 0.36, "r²SCAN+rVV10": 0.35, "optB88-vdW": 0.27, "RPBE": 0.36}], "agreement": {"margin": 0.05, "all methods but RPBE": {"on_each_member's_sign": {"agree": 1, "disagree": 0, "too_close_to_tell": 1}, "on_each_pair's_order": {"agree": 1, "disagree": 0}}, "all methods": {"on_each_member's_sign": {"agree": 1, "disagree": 0, "too_close_to_tell": 1}, "on_each_pair's_order": {"agree": 0, "disagree": 1}}, "r²SCAN+rVV10 against rev-vdW-DF2": {"on_each_member's_sign": {"agree": 1, "disagree": 0, "too_close_to_tell": 1}, "on_each_pair's_order": {"agree": 1, "disagree": 0}, "mean_difference": -0.06, "mean_absolute_difference_as_percent_of_the_mean_size": 25.0, "mean_absolute_difference_in_changes_between_members_as_percent_of_their_mean_size": 41.7}, "optB88-vdW against rev-vdW-DF2": {"on_each_member's_sign": {"agree": 2, "disagree": 0}, "on_each_pair's_order": {"agree": 1, "disagree": 0}, "mean_difference": -0.07, "mean_absolute_difference_as_percent_of_the_mean_size": 29.2, "mean_absolute_difference_in_changes_between_members_as_percent_of_their_mean_size": 16.7}, "RPBE against rev-vdW-DF2": {"on_each_member's_sign": {"agree": 2, "disagree": 0}, "on_each_pair's_order": {"agree": 0, "disagree": 1}, "mean_difference": 0.15, "mean_absolute_difference_as_percent_of_the_mean_size": 62.5, "mean_absolute_difference_in_changes_between_members_as_percent_of_their_mean_size": 125.0}}}]}